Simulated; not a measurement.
{"formula": "Cs5AmO6", "space_group": "C2/m", "property": "electric field gradients and quadrupole couplings", "method": {"name": "r²SCAN", "program": "dft", "known_error": "In our tests on 74 crystals, none a known magnet or with a U, 83 quadrupole couplings lay typically 10% from the measured ones, but small ones can be far off, and in four salts with nearly degenerate d orbitals Fe's Mössbauer splittings were mostly 1.6 to 3 times too large."}, "notes": ["The gradients are for atoms at rest. Vzz is the tensor's principal value of largest size. A coupling is the size of eQVzz/h, for the isotope's tabulated quadrupole moment Q (Stone, IAEA, INDC(NDS)-0833, 2021). A site's number counts its element's sites in the structure's order.", "Spin–orbit coupling is left out, which can move the gradients at and beside Am. In our tests it moved some heavy elements' by next to nothing, and Bi's in Bi₂Se₃ by over half.", "The gradients are those of the magnetic state, whose order, uneven filling of the orbitals or slight distortion can give a site a gradient or an asymmetry that the structure's symmetry forbids. Where it makes a site's atoms differ, the largest is given. An NQR line leaves out the hyperfine field of that order, which would split it.", "The remaining notes are on the crystal's structure and ground state.", "Nearly all the compounds of Am from which the hull is built are copies of like elements' compounds, so a missing competing phase is likelier than usual.", "A partly filled 5f shell has several states in r²SCAN, and a calculation can end in one that is up to 0.1 eV per atom above the lowest, with another gap and another ranking of the magnetic orders. In our tests against measurement, r²SCAN bound trivalent americium too weakly, by about 0.8 eV for each Am atom, and tetravalent by 0.4. So it can make americium divalent where it really isn't.", "r²SCAN puts the filled 5f levels of americium too high and the empty ones too low, so the real gap may be much wider than r²SCAN's, as it was by 1.5 to 2 eV in our tests of three dioxides.", "r²SCAN can choose the wrong magnetic order, or give one to a crystal that really has none."], "caution": "The crystal's structure or ground state is in some doubt; see the notes after the results.", "structure": {"cell": {"a": 7.108, "b": 12.308, "c": 6.861, "beta": 109.79}, "sites": [["Cs", "2a", 0, 0, 0], ["Cs", "4g", 0, 0.335, 0], ["Cs", "4h", 0, 0.1664, 0.5], ["Am", "2d", 0, 0.5, 0.5], ["O", "4i", 0.3304, 0, 0.6898], ["O", "8j", 0.1769, 0.3849, 0.682]], "relaxed_in": "r²SCAN", "starting_structure": "a guess, made by putting other elements into another crystal's structure, with its cell estimated from like compounds, by learned potentials and a fit to DFT's volumes"}, "values": {"sites": {"Cs1": {"Vzz_1e21_V_per_m2": -28.5, "asymmetry": 0.26, "isotope": "133Cs", "quadrupole_coupling_size_MHz": 2.36, "highest_NQR_line_MHz": 0.502}, "Cs2": {"Vzz_1e21_V_per_m2": -16.3, "asymmetry": 0.46, "isotope": "133Cs", "quadrupole_coupling_size_MHz": 1.35, "highest_NQR_line_MHz": 0.283}, "Cs3": {"Vzz_1e21_V_per_m2": 18.6, "asymmetry": 0.03, "isotope": "133Cs", "quadrupole_coupling_size_MHz": 1.54, "highest_NQR_line_MHz": 0.33}, "Am": {"Vzz_1e21_V_per_m2": null}, "O1": {"Vzz_1e21_V_per_m2": 5.98, "asymmetry": 0.59, "Vzz_axis": "towards a neighbouring Am", "isotope": "17O", "quadrupole_coupling_size_MHz": 3.7, "highest_NQR_line_MHz": 1.05}, "O2": {"Vzz_1e21_V_per_m2": 6.12, "asymmetry": 0.48, "Vzz_axis": "towards a neighbouring Am", "isotope": "17O", "quadrupole_coupling_size_MHz": 3.79, "highest_NQR_line_MHz": 1.09}}}, "ground_state": {"method": "r²SCAN", "program": "dft", "energy_above_hull_meV_per_atom": 0, "magnetic_order": "ferromagnetic", "kind_of_order_is_decided_in_this_method": false}, "notes_on_the_results": {"notes": ["In 10²¹ V/m², Vzz comes out as +7.97 (asymmetry 0.73) at Am. That isn't given as a value, since the f shell may be partly filled, and this calculation can't be relied on for which of its orbitals are filled.", "By Löwdin's projections, O1's p orbital along the axis of Vzz holds 1.47 electrons, and the two across it 1.63 each on average; O2's p orbital along the axis of Vzz holds 1.46 electrons, and the two across it 1.62 each on average. These counts move charge from anions to cations, so they compare only between sites with like neighbours, and to about 0.03 electron. In our tests an imbalance of under 0.2 electron followed the gradient poorly.", "The remaining notes are on the crystal's structure and ground state.", "The ground state's moments on americium are the spins alone, without the orbital moments that spin–orbit coupling brings. The real moments on americium, and their order, may be quite different, or they may vanish.", "The magnetic order is undecided, since the lowest states are too close to rank with confidence.", "The gap depends on the order: in r²SCAN and on the same k-points, another state, with opposed spins and no net moment, has a gap that is 0.08 eV wider.", "Spin–orbit coupling takes the ground state's largest spin moment from 2.48 to 0.23 μB."]}, "run_times": {"this_property": ["r²SCAN single point with electric field gradients (12 atoms, 162 k-points, spin-polarised): 27 s on 16 vCPUs (AMD EPYC).", "r²SCAN single point (12 atoms, 162 k-points, spin-polarised): 25 s on 16 vCPUs (AMD EPYC).", "Together these used 14 vCPU-minutes."]}}